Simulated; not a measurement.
{"fragment": "RuO4", "formula": "RuO4", "covered_by": "CH3*, 7 in the cell, or 6.5 a nm²", "face": "RuAl(100)", "about": "Part of a network of reactions for the thermal atomic layer deposition of RuAl on itself. The slab was cut from the crystal at rev-vdW-DF2's lattice (a = 2.993 Å), and is 8.8 Å thick, with its lowest 57% of atoms held and Al outermost. In rev-vdW-DF2 it had the lowest surface energy of 8 endings of 5 low-index faces that aren't polar, each in its smallest cell, at chemical potentials midway between those of the film's equilibria with its two neighbouring solids. In rev-vdW-DF2's tests of this slab with Cl, CO and an adatom, a finer k-mesh than the energies' moved an energy of adsorption by up to 0.02 eV (0.9%), a wider cell (where the site was the same) by 0.02 eV (0.9%), and more held layers by 0.02 eV (1.2%), where the percentages are of those energies' mean size.", "method": "Plane-wave PAW DFT in our DFT code. rev-vdW-DF2 made the structures and vibrations, from starts that learned potentials proposed, and r²SCAN+rVV10, optB88-vdW and RPBE are single points on those structures. optB88-vdW is close kin to rev-vdW-DF2, so their agreement shows little. RPBE has no dispersion, so it binds large fragments too weakly, to the slab and to each other. A star marks what is adsorbed. Energies are electronic, with no zero-point energy unless they say so. PET-MAD ran with D3 dispersion. The slab is Al48Ru36, with its lowest 48 atoms held, in a cell of 1.07 nm² by 25 Å, with a dipole correction. Its k-mesh is 2×2 shifted for structures and 3×3 for energies, which are extrapolated from a Gaussian smearing of 0.2 eV. Each energy had a search for lower electronic states. rev-vdW-DF2's also tested for a magnet, and the other methods have spin only where it found one. In a bond or a structure the slab's atoms are marked (s) and the layer's (l), and z is from the slab's highest atom under the layer alone. Atoms count as bonded within 1.22 times the sum of their covalent radii plus 0.1 Å, and hollows of different stacking aren't told apart. Wavenumbers are with the slab held still, so by the reduced mass the stretch of a bond to one of its atoms is too low, by up to about half where that atom is much the lighter. The layer is held still too, so the stretch of a heavy atom's bond to one of its light atoms can be several times too low. The layer's copies are spectators, and whatever the equation names is added to them. Every structure has that same count, which stay whole on the slab but are arranged anew, and its energy is taken against the layer alone, as its own search arranged it, which needn't be the lowest way. What is added can squeeze the spectators into the rest of a small cell, which can cost more than on a wide face at this coverage. Only a metal atom that is added, bare or in a complex, may bond to spectators, and not if one of its ligands is their like. Any other bond to one counts as another species, and so as another step. Whether such a layer would form, or last at a process's temperature, isn't tested here.", "the_layer_alone_in_rev-vdW-DF2": {"copies_by_their_bonds": {"C to 1 Al": 7}}, "known_errors": ["Against 9 binding energies of H, O and small molecules on Ru, Rh and Ir, derived from measurements, the mean absolute error was 0.33 eV (29% of the mean size) in rev-vdW-DF2, 0.49 (43%) in r²SCAN+rVV10, 0.33 (29%) in optB88-vdW and 0.29 (25%) in RPBE. In rev-vdW-DF2, all of them were too strong. RPBE's error is mostly that of NH₃ and two alkanes, which it binds too weakly or not at all. In rev-vdW-DF2, 7 differences between them of over 0.2 eV (0.61 on average) were 25% off, and 100% had the right sign. So rev-vdW-DF2 missed our pass mark (0.2 eV and 25%, with differences under 50% off and 85% right in sign). Trends between faces are barely tested. No measured case had a halogen, a precursor or a large ligand, or was on Mo or a compound.", "In all 26 whole reactions that were checked against tabulated enthalpies (of metal halides, carbonyls and RuO₄), all four methods put the way from the gaseous precursor to the film too far uphill, by a mean 1.6 to 1.9 eV a molecule (47% to 57% of the mean size). Their spread doesn't show this error, and how it's shared among the steps is unknown.", "That check is of clean faces. Among spectators only two values were checked, water's binding among O on Ru and CO's barrier to burning among O on Rh (with 0.44 of a layer, against the measured 0.5), and the mean absolute error was 0.18 eV (20% of the mean size) in rev-vdW-DF2, 0.33 (37%) in r²SCAN+rVV10, 0.18 (21%) in optB88-vdW and 0.27 (30%) in RPBE. These are too few for a pass.", "A lower arrangement may exist. A fragment that is no step's reactant has seldom had such a start.", "Of 161 random states and tops on covered faces, a search twice as long from another seed found one lower by over 0.1 eV for 29 (18%), by 1.12 eV at most, and only a higher one for 25. It found one for 1 of the 2 that had none.", "In 14 random cases with no spin in the narrower cells, VASP's r²SCAN+rVV10 gave the saddles' heights over their two ends within 0.008 eV of this program's on average (1.0% of their mean size), and 0.04 eV at worst."], "search": "The learned potential PET-MAD relaxed 56 starts, and then 32 changes to the lowest. The starts brought the free molecule down onto the layer or into a hole in it, or took its poses from the clean face, so a lower form may lie behind a barrier. Some were set aside, as a spectator rose out of contact with the slab (1 start). Another learned potential relaxed the lowest again. DFT relaxed 2 of the proposed structures.", "reaction": "RuO4(g) → RuO4*", "its_energy_eV": {"covered": {"rev-vdW-DF2": -6.15, "r²SCAN+rVV10": -7.15, "optB88-vdW": -6.51, "RPBE": -3.4, "range": "3.75 eV, 65% of their mean size (1.00 eV without RPBE)", "signs": "agree"}, "clean": {"rev-vdW-DF2": -7.87, "r²SCAN+rVV10": -8.28, "optB88-vdW": -8.34, "RPBE": -6.24}}, "rise_from_the_clean_face_eV": {"rev-vdW-DF2": 1.72, "r²SCAN+rVV10": 1.13, "optB88-vdW": 1.83, "RPBE": 2.84, "range": "1.71 eV, 91% of their mean size (0.70 eV without RPBE)", "signs": "agree"}, "entrance": "PET-MAD pressed the molecule through the layer onto the slab and lifted it off in several ways, and DFT relaxed only the highest point of the lowest one or two, with the height of its centre held and springs that keep its bonds from stretching far, which can raise it. A point whose layer then moved by over 0.8 Å is passed over, so the easiest way in may be lower. It lay 3.6 Å from the slab, and at -0.48 eV against the free molecule in rev-vdW-DF2. So no clear barrier over the gas was seen, but the potential may hide one further in. The layer moved by up to 0.6 Å in that relaxation, so a point further in may lie higher.", "in_rev-vdW-DF2": {"bonded": "Ru to 3 Al and 2 Ru; O to 2 Al (×3); O to 2 Al and 2 Ru", "bonded_on_the_clean_face": "Ru to 2 Al and 2 Ru; O to 2 Al (×4)", "bonds_to_the_slab_Å": {"Ru1–Al(s)": [2.41, 2.47, 3.05], "Ru1–Ru(s)": [2.57, 2.78], "O2–Al(s)": [1.82, 1.86], "O3–Al(s)": [1.82, 1.86], "O4–Al(s)": [1.82, 1.82], "O5–Al(s)": [1.91, 1.93], "O5–Ru(s)": [2.16, 2.27]}, "own_bonds_Å": {"Ru1–O2": 2.04, "Ru1–O3": 2.1, "Ru1–O4": 2.09, "Ru1–O5": 2.15}, "bader_charge_e": -5.11, "bader_charges_e": {"Ru1": 0.6, "O2": -1.44, "O3": -1.45, "O4": -1.46, "O5": -1.36}, "work_function_eV": {"the_layer_alone": 5.05, "with_it": 4.89}, "wavenumbers_cm-1": "155 162 193 339 342 366 399 408 424 474 478 497 515 550 561", "to_the_nearest_spectators_Å": ["O2–H(l) 2.28", "O3–H(l) 2.49", "O5–C(l) 2.91"], "structure_Å": "Ru1 0.00 0.00 0.62; O2 -1.93 -0.30 1.20; O3 -0.35 2.03 0.98; O4 0.31 -2.00 1.14; O5 2.03 0.40 0.03; Ru(s) 0.99 1.24 -1.66; Ru(s) -0.61 -0.97 -1.68; Al(s) 1.86 -1.50 0.33; Al(s) -2.64 -1.30 -0.19; Al(s) -2.02 1.42 0.60; Al(s) 0.40 3.24 -0.22; Al(s) -0.27 -3.05 -0.23; Ru(s) 3.43 -0.27 -1.63; Al(s) 3.11 1.96 0.21; H(l) -3.95 0.08 2.19; H(l) -1.27 4.02 2.17; C(l) 2.96 2.10 2.20"}, "doubts": ["Some of these results are doubtful; see the notes after them."], "notes_on_the_results": {"doubts": ["RuO4*, with the layer, moves an atom of the slab by about 1.41 Å, so it doesn't simply lie on the face as that was cut.", "RuO4* on the clean face moves an atom of the slab by 0.77 Å, so it doesn't simply lie on the face as that was cut."]}, "run_times": ["a search for a fragment's layers with the learned potential PET-MAD (140 atoms): 3,608 s on 16 vCPUs (AMD EPYC).", "anneals by molecular dynamics, and relaxations with a learned potential, and not DFT (112 atoms): 121 s on one shared H100.", "relaxations with a learned potential, and not DFT, 2 runs (112 to 117 atoms): 1 s each on one shared H100.", "rev-vdW-DF2 relaxation of a slab in our DFT code, 7 runs (112 to 117 atoms): 65 to 190 s each on 16 vCPUs (AMD EPYC).", "rev-vdW-DF2 single point on a slab in our DFT code, with a search for lower electronic states, 6 runs (112 to 117 atoms): 34 to 477 s each on 16 vCPUs (AMD EPYC).", "a search for a fragment's poses with the learned potential PET-MAD (89 atoms): 715 s on 16 vCPUs (AMD EPYC).", "a search for a fragment's poses among spectators with the learned potential PET-MAD, 2 runs (117 atoms): 991 to 1,159 s each on 16 vCPUs (AMD EPYC).", "r²SCAN+rVV10 single point on a slab in our DFT code, with a search for lower electronic states, 4 runs (112 to 117 atoms): 173 to 257 s each on 16 vCPUs (AMD EPYC, Intel Xeon).", "optB88-vdW single point on a slab in our DFT code, with a search for lower electronic states, 4 runs (112 to 117 atoms): 53 to 89 s each on 16 vCPUs (AMD EPYC).", "RPBE single point on a slab in our DFT code, with a search for lower electronic states, 4 runs (112 to 117 atoms): 37 to 66 s each on 16 vCPUs (AMD EPYC, Intel Xeon).", "rev-vdW-DF2 force constants of an adsorbate by finite differences in our DFT code (117 atoms): 515 s on 16 vCPUs (AMD EPYC).", "rev-vdW-DF2 relaxation with a molecule's height held in our DFT code, with the learned potential PET-MAD choosing the steps, 2 runs (117 atoms): 123 to 288 s each on 16 vCPUs (AMD EPYC)."]}